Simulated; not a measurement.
{"series": "A molecule breaks one of a surface atom's bonds (the etchant: HF; the proton's relay: none; the surface: Si₀.₅Ge₀.₅(100)-(2×1), with one H on each dimer atom; the site: 5; the atom's end groups at first: F; the kind of bond: one to the solid; the earlier steps' gas: HF)", "what_changes": "the number of earlier steps on that atom, and where an atom has unlike bonds the one that breaks", "about": "These values are gathered from the members' own records, and the series may have further members that aren't given here. A pair of members is compared in the methods that have both. The methods disagree on it if two put it in opposite orders, each by more than any stated margin, and it's otherwise too close to tell if one is within that margin. Signs are counted likewise. A percentage is null where the mean size is within the margin. Agreement between methods doesn't show that they're right.", "quantities": [{"quantity": "the barrier from the lowest earlier minimum on the surface to the saddle, in eV", "methods_and_checks": ["Plane-wave PAW DFT on slabs in VASP 6.6.1, with no zero-point terms. A learned potential proposed the structures, r²SCAN+rVV10 converged them, and any other method is a single point on those. Where 17 saddles from the same search were set against experiments, mostly for small molecules on silicon and metals, r²SCAN+rVV10's energy from the gas was off by 0.38 eV on average (70% of their mean size), and too low in 16. Against seven measured activation energies of eliminations from silanes, halodisilanes and germanes in the gas, r²SCAN+rVV10 with zero-point terms was off by 0.18 eV on average (8%), and missed our mark on the changes between like reactions (0.28 eV off, or about 100% of their mean size). On those molecules ωB97M-V (7%) and CCSD(T) (5%) met our marks. The highest step of one atom's removal didn't predict the measured activation energies of eight whole etches of Si and SiO₂, and missed our mark. Three of those, all by halogens or their atoms, had a stage for which no path to a stable product was found, and the other five were off by 0.8 eV on average (about 80%). These checks, and any counts of repeated searches, are from calculations in our DFT code, another code. The quickest 26 of 28 steps that were searched afresh in both codes had the same sort of outcome, though in one a search found only a part of the path. Their r²SCAN+rVV10 barriers and other energies differed by a mean 0.018 eV (under 2%), and by at most 0.05 eV but for two reaction energies (0.13 and 0.28 eV), whose searches probably found different products. The other 2 weren't compared. RPBE has no dispersion term, so can put a state that dispersion binds, as it does a large adsorbed molecule, far too high. The methods' agreement is therefore also counted without it. A value “on a cluster” is a hybrid's on the slab, corrected to the named method on a cluster that is cut from it, and so isn't independent of that hybrid's."], "members": [{"member": "0, (*Ge)(*Si)(*SiH)GeF, bond to *Ge (a back bond)", "note": "Its own record lists a doubt.", "r²SCAN+rVV10": 1.75, "HSE06-D3(BJ)": 1.93, "rev-vdW-DF2": 1.69, "RPBE": 1.78, "ωB97M-V on a cluster": 1.99}, {"member": "0, (*Ge)(*Si)(*SiH)GeF, bond to *Si (a back bond)", "note": "Its own record lists a doubt.", "r²SCAN+rVV10": 1.84, "HSE06-D3(BJ)": 2.0, "rev-vdW-DF2": 1.76, "RPBE": 1.79, "ωB97M-V on a cluster": 2.1}, {"member": "0, (*Ge)(*Si)(*SiH)GeF, bond to *SiH (a dimer bond)", "note": "Its own record lists a doubt.", "r²SCAN+rVV10": 1.61, "HSE06-D3(BJ)": 1.66, "rev-vdW-DF2": 1.5, "RPBE": 1.53, "ωB97M-V on a cluster": 1.75}, {"member": "1, (*Ge)(*Si)GeF₂, bond to *Ge (a back bond)", "note": "Its own record lists a doubt.", "r²SCAN+rVV10": 1.92, "HSE06-D3(BJ)": 2.12, "rev-vdW-DF2": 1.88, "RPBE": 1.92, "ωB97M-V on a cluster": 2.22}, {"member": "1, (*Ge)(*Si)GeF₂, bond to *Si (a back bond)", "note": "Its own record lists a doubt.", "r²SCAN+rVV10": 1.87, "CCSD(T) on a cluster": 2.32, "HSE06-D3(BJ)": 2.07, "rev-vdW-DF2": 1.82, "RPBE": 1.84, "ωB97M-V on a cluster": 2.2}, {"member": "2, (*Si)GeF₃, bond to *Si (a back bond)", "note": "Its own record lists a doubt. Earlier steps left its group in a pit, and the value includes the relief of any strain there.", "r²SCAN+rVV10": 2.09, "CCSD(T) on a cluster": 2.48, "HSE06-D3(BJ)": 2.29, "rev-vdW-DF2": 2.06, "RPBE": 2.17, "ωB97M-V on a cluster": 2.37}], "agreement": {"margin": 0.03, "all methods but RPBE and ωB97M-V on a cluster and CCSD(T) on a cluster": {"on_each_member's_sign": {"agree": 6, "disagree": 0}, "on_each_pair's_order": {"agree": 14, "disagree": 0, "too_close_to_tell": 1}}, "all methods": {"on_each_member's_sign": {"agree": 6, "disagree": 0}, "on_each_pair's_order": {"agree": 12, "disagree": 0, "too_close_to_tell": 3}}, "HSE06-D3(BJ) against r²SCAN+rVV10": {"on_each_member's_sign": {"agree": 6, "disagree": 0}, "on_each_pair's_order": {"agree": 14, "disagree": 0, "too_close_to_tell": 1}, "mean_difference": 0.165, "mean_absolute_difference_as_percent_of_the_mean_size": 8.9, "mean_absolute_difference_in_changes_between_members_as_percent_of_their_mean_size": 30.3}, "rev-vdW-DF2 against r²SCAN+rVV10": {"on_each_member's_sign": {"agree": 6, "disagree": 0}, "on_each_pair's_order": {"agree": 14, "disagree": 0, "too_close_to_tell": 1}, "mean_difference": -0.0617, "mean_absolute_difference_as_percent_of_the_mean_size": 3.3, "mean_absolute_difference_in_changes_between_members_as_percent_of_their_mean_size": 18.0}, "RPBE against r²SCAN+rVV10": {"on_each_member's_sign": {"agree": 6, "disagree": 0}, "on_each_pair's_order": {"agree": 13, "disagree": 0, "too_close_to_tell": 2}, "mean_difference": -0.00833, "mean_absolute_difference_as_percent_of_the_mean_size": 2.4, "mean_absolute_difference_in_changes_between_members_as_percent_of_their_mean_size": 36.4}, "ωB97M-V on a cluster against r²SCAN+rVV10": {"on_each_member's_sign": {"agree": 6, "disagree": 0}, "on_each_pair's_order": {"agree": 13, "disagree": 0, "too_close_to_tell": 2}, "mean_difference": 0.258, "mean_absolute_difference_as_percent_of_the_mean_size": 14.0, "mean_absolute_difference_in_changes_between_members_as_percent_of_their_mean_size": 39.1}, "CCSD(T) on a cluster against r²SCAN+rVV10": {"on_each_member's_sign": {"agree": 2, "disagree": 0}, "on_each_pair's_order": {"agree": 1, "disagree": 0}, "mean_difference": 0.42, "mean_absolute_difference_as_percent_of_the_mean_size": 21.2, "mean_absolute_difference_in_changes_between_members_as_percent_of_their_mean_size": 27.3}}}, {"quantity": "the largest rise on the whole way from the reactants to the products, any desorption included, in eV", "methods_and_checks": ["Plane-wave PAW DFT on slabs in VASP 6.6.1, with no zero-point terms. A learned potential proposed the structures, r²SCAN+rVV10 converged them, and any other method is a single point on those. Where 17 saddles from the same search were set against experiments, mostly for small molecules on silicon and metals, r²SCAN+rVV10's energy from the gas was off by 0.38 eV on average (70% of their mean size), and too low in 16. Against seven measured activation energies of eliminations from silanes, halodisilanes and germanes in the gas, r²SCAN+rVV10 with zero-point terms was off by 0.18 eV on average (8%), and missed our mark on the changes between like reactions (0.28 eV off, or about 100% of their mean size). On those molecules ωB97M-V (7%) and CCSD(T) (5%) met our marks. The highest step of one atom's removal didn't predict the measured activation energies of eight whole etches of Si and SiO₂, and missed our mark. Three of those, all by halogens or their atoms, had a stage for which no path to a stable product was found, and the other five were off by 0.8 eV on average (about 80%). These checks, and any counts of repeated searches, are from calculations in our DFT code, another code. The quickest 26 of 28 steps that were searched afresh in both codes had the same sort of outcome, though in one a search found only a part of the path. Their r²SCAN+rVV10 barriers and other energies differed by a mean 0.018 eV (under 2%), and by at most 0.05 eV but for two reaction energies (0.13 and 0.28 eV), whose searches probably found different products. The other 2 weren't compared. RPBE has no dispersion term, so can put a state that dispersion binds, as it does a large adsorbed molecule, far too high. The methods' agreement is therefore also counted without it. A value “on a cluster” is a hybrid's on the slab, corrected to the named method on a cluster that is cut from it, and so isn't independent of that hybrid's."], "members": [{"member": "0, (*Ge)(*Si)(*SiH)GeF, bond to *Ge (a back bond)", "note": "Its own record lists a doubt.", "r²SCAN+rVV10": 1.75, "HSE06-D3(BJ)": 1.93, "rev-vdW-DF2": 1.69, "RPBE": 1.78, "ωB97M-V on a cluster": 1.99}, {"member": "0, (*Ge)(*Si)(*SiH)GeF, bond to *Si (a back bond)", "note": "Its own record lists a doubt.", "r²SCAN+rVV10": 1.84, "HSE06-D3(BJ)": 2.0, "rev-vdW-DF2": 1.76, "RPBE": 1.79, "ωB97M-V on a cluster": 2.1}, {"member": "0, (*Ge)(*Si)(*SiH)GeF, bond to *SiH (a dimer bond)", "note": "Its own record lists a doubt.", "r²SCAN+rVV10": 1.61, "HSE06-D3(BJ)": 1.66, "rev-vdW-DF2": 1.5, "RPBE": 1.53, "ωB97M-V on a cluster": 1.75}, {"member": "1, (*Ge)(*Si)GeF₂, bond to *Ge (a back bond)", "note": "Its own record lists a doubt.", "r²SCAN+rVV10": 1.92, "HSE06-D3(BJ)": 2.12, "rev-vdW-DF2": 1.88, "RPBE": 1.92, "ωB97M-V on a cluster": 2.22}, {"member": "1, (*Ge)(*Si)GeF₂, bond to *Si (a back bond)", "note": "Its own record lists a doubt.", "r²SCAN+rVV10": 1.87, "CCSD(T) on a cluster": 2.32, "HSE06-D3(BJ)": 2.07, "rev-vdW-DF2": 1.82, "RPBE": 1.84, "ωB97M-V on a cluster": 2.2}, {"member": "2, (*Si)GeF₃, bond to *Si (a back bond)", "note": "Its own record lists a doubt. Earlier steps left its group in a pit, and the value includes the relief of any strain there.", "r²SCAN+rVV10": 2.09, "CCSD(T) on a cluster": 2.48, "HSE06-D3(BJ)": 2.29, "rev-vdW-DF2": 2.06, "RPBE": 2.17, "ωB97M-V on a cluster": 2.37}], "agreement": {"margin": 0.03, "all methods but RPBE and ωB97M-V on a cluster and CCSD(T) on a cluster": {"on_each_member's_sign": {"agree": 6, "disagree": 0}, "on_each_pair's_order": {"agree": 14, "disagree": 0, "too_close_to_tell": 1}}, "all methods": {"on_each_member's_sign": {"agree": 6, "disagree": 0}, "on_each_pair's_order": {"agree": 12, "disagree": 0, "too_close_to_tell": 3}}, "HSE06-D3(BJ) against r²SCAN+rVV10": {"on_each_member's_sign": {"agree": 6, "disagree": 0}, "on_each_pair's_order": {"agree": 14, "disagree": 0, "too_close_to_tell": 1}, "mean_difference": 0.165, "mean_absolute_difference_as_percent_of_the_mean_size": 8.9, "mean_absolute_difference_in_changes_between_members_as_percent_of_their_mean_size": 30.3}, "rev-vdW-DF2 against r²SCAN+rVV10": {"on_each_member's_sign": {"agree": 6, "disagree": 0}, "on_each_pair's_order": {"agree": 14, "disagree": 0, "too_close_to_tell": 1}, "mean_difference": -0.0617, "mean_absolute_difference_as_percent_of_the_mean_size": 3.3, "mean_absolute_difference_in_changes_between_members_as_percent_of_their_mean_size": 18.0}, "RPBE against r²SCAN+rVV10": {"on_each_member's_sign": {"agree": 6, "disagree": 0}, "on_each_pair's_order": {"agree": 13, "disagree": 0, "too_close_to_tell": 2}, "mean_difference": -0.00833, "mean_absolute_difference_as_percent_of_the_mean_size": 2.4, "mean_absolute_difference_in_changes_between_members_as_percent_of_their_mean_size": 36.4}, "ωB97M-V on a cluster against r²SCAN+rVV10": {"on_each_member's_sign": {"agree": 6, "disagree": 0}, "on_each_pair's_order": {"agree": 13, "disagree": 0, "too_close_to_tell": 2}, "mean_difference": 0.258, "mean_absolute_difference_as_percent_of_the_mean_size": 14.0, "mean_absolute_difference_in_changes_between_members_as_percent_of_their_mean_size": 39.1}, "CCSD(T) on a cluster against r²SCAN+rVV10": {"on_each_member's_sign": {"agree": 2, "disagree": 0}, "on_each_pair's_order": {"agree": 1, "disagree": 0}, "mean_difference": 0.42, "mean_absolute_difference_as_percent_of_the_mean_size": 21.2, "mean_absolute_difference_in_changes_between_members_as_percent_of_their_mean_size": 27.3}}}, {"quantity": "the saddle's energy from the gas, in eV", "methods_and_checks": ["Plane-wave PAW DFT on slabs in VASP 6.6.1, with no zero-point terms. A learned potential proposed the structures, r²SCAN+rVV10 converged them, and any other method is a single point on those. Where 17 saddles from the same search were set against experiments, mostly for small molecules on silicon and metals, r²SCAN+rVV10's energy from the gas was off by 0.38 eV on average (70% of their mean size), and too low in 16. Against seven measured activation energies of eliminations from silanes, halodisilanes and germanes in the gas, r²SCAN+rVV10 with zero-point terms was off by 0.18 eV on average (8%), and missed our mark on the changes between like reactions (0.28 eV off, or about 100% of their mean size). On those molecules ωB97M-V (7%) and CCSD(T) (5%) met our marks. The highest step of one atom's removal didn't predict the measured activation energies of eight whole etches of Si and SiO₂, and missed our mark. Three of those, all by halogens or their atoms, had a stage for which no path to a stable product was found, and the other five were off by 0.8 eV on average (about 80%). These checks, and any counts of repeated searches, are from calculations in our DFT code, another code. The quickest 26 of 28 steps that were searched afresh in both codes had the same sort of outcome, though in one a search found only a part of the path. Their r²SCAN+rVV10 barriers and other energies differed by a mean 0.018 eV (under 2%), and by at most 0.05 eV but for two reaction energies (0.13 and 0.28 eV), whose searches probably found different products. The other 2 weren't compared. RPBE has no dispersion term, so can put a state that dispersion binds, as it does a large adsorbed molecule, far too high. The methods' agreement is therefore also counted without it. A value “on a cluster” is a hybrid's on the slab, corrected to the named method on a cluster that is cut from it, and so isn't independent of that hybrid's."], "members": [{"member": "0, (*Ge)(*Si)(*SiH)GeF, bond to *Ge (a back bond)", "note": "Its own record lists a doubt.", "r²SCAN+rVV10": 1.2, "HSE06-D3(BJ)": 1.45, "rev-vdW-DF2": 1.19, "RPBE": 1.58, "ωB97M-V on a cluster": 1.48}, {"member": "0, (*Ge)(*Si)(*SiH)GeF, bond to *Si (a back bond)", "note": "Its own record lists a doubt.", "r²SCAN+rVV10": 1.26, "HSE06-D3(BJ)": 1.51, "rev-vdW-DF2": 1.24, "RPBE": 1.61, "ωB97M-V on a cluster": 1.57}, {"member": "0, (*Ge)(*Si)(*SiH)GeF, bond to *SiH (a dimer bond)", "note": "Its own record lists a doubt.", "r²SCAN+rVV10": 1.03, "HSE06-D3(BJ)": 1.17, "rev-vdW-DF2": 0.97, "RPBE": 1.34, "ωB97M-V on a cluster": 1.24}, {"member": "1, (*Ge)(*Si)GeF₂, bond to *Ge (a back bond)", "note": "Its own record lists a doubt.", "r²SCAN+rVV10": 1.44, "HSE06-D3(BJ)": 1.72, "rev-vdW-DF2": 1.45, "RPBE": 1.78, "ωB97M-V on a cluster": 1.81}, {"member": "1, (*Ge)(*Si)GeF₂, bond to *Si (a back bond)", "note": "Its own record lists a doubt.", "r²SCAN+rVV10": 1.43, "CCSD(T) on a cluster": 1.97, "HSE06-D3(BJ)": 1.7, "rev-vdW-DF2": 1.44, "RPBE": 1.78, "ωB97M-V on a cluster": 1.81}, {"member": "2, (*Si)GeF₃, bond to *Si (a back bond)", "note": "Its own record lists a doubt. Earlier steps left its group in a pit, and the value includes the relief of any strain there.", "r²SCAN+rVV10": 1.63, "CCSD(T) on a cluster": 2.13, "HSE06-D3(BJ)": 1.91, "rev-vdW-DF2": 1.65, "RPBE": 2.03, "ωB97M-V on a cluster": 2.01}], "agreement": {"margin": 0.03, "all methods but RPBE and ωB97M-V on a cluster and CCSD(T) on a cluster": {"on_each_member's_sign": {"agree": 6, "disagree": 0}, "on_each_pair's_order": {"agree": 14, "disagree": 0, "too_close_to_tell": 1}}, "all methods": {"on_each_member's_sign": {"agree": 6, "disagree": 0}, "on_each_pair's_order": {"agree": 13, "disagree": 0, "too_close_to_tell": 2}}, "HSE06-D3(BJ) against r²SCAN+rVV10": {"on_each_member's_sign": {"agree": 6, "disagree": 0}, "on_each_pair's_order": {"agree": 14, "disagree": 0, "too_close_to_tell": 1}, "mean_difference": 0.245, "mean_absolute_difference_as_percent_of_the_mean_size": 18.4, "mean_absolute_difference_in_changes_between_members_as_percent_of_their_mean_size": 20.8}, "rev-vdW-DF2 against r²SCAN+rVV10": {"on_each_member's_sign": {"agree": 6, "disagree": 0}, "on_each_pair's_order": {"agree": 14, "disagree": 0, "too_close_to_tell": 1}, "mean_difference": -0.00833, "mean_absolute_difference_as_percent_of_the_mean_size": 1.6, "mean_absolute_difference_in_changes_between_members_as_percent_of_their_mean_size": 13.1}, "RPBE against r²SCAN+rVV10": {"on_each_member's_sign": {"agree": 6, "disagree": 0}, "on_each_pair's_order": {"agree": 13, "disagree": 0, "too_close_to_tell": 2}, "mean_difference": 0.355, "mean_absolute_difference_as_percent_of_the_mean_size": 26.7, "mean_absolute_difference_in_changes_between_members_as_percent_of_their_mean_size": 14.7}, "ωB97M-V on a cluster against r²SCAN+rVV10": {"on_each_member's_sign": {"agree": 6, "disagree": 0}, "on_each_pair's_order": {"agree": 14, "disagree": 0, "too_close_to_tell": 1}, "mean_difference": 0.322, "mean_absolute_difference_as_percent_of_the_mean_size": 24.2, "mean_absolute_difference_in_changes_between_members_as_percent_of_their_mean_size": 31.1}, "CCSD(T) on a cluster against r²SCAN+rVV10": {"on_each_member's_sign": {"agree": 2, "disagree": 0}, "on_each_pair's_order": {"agree": 1, "disagree": 0}, "mean_difference": 0.52, "mean_absolute_difference_as_percent_of_the_mean_size": 34.0, "mean_absolute_difference_in_changes_between_members_as_percent_of_their_mean_size": 20.0}}}, {"quantity": "the adsorption energy, in eV", "methods_and_checks": ["Plane-wave PAW DFT on slabs in VASP 6.6.1, with no zero-point terms. A learned potential proposed the structures, r²SCAN+rVV10 converged them, and any other method is a single point on those. Where 17 saddles from the same search were set against experiments, mostly for small molecules on silicon and metals, r²SCAN+rVV10's energy from the gas was off by 0.38 eV on average (70% of their mean size), and too low in 16. Against seven measured activation energies of eliminations from silanes, halodisilanes and germanes in the gas, r²SCAN+rVV10 with zero-point terms was off by 0.18 eV on average (8%), and missed our mark on the changes between like reactions (0.28 eV off, or about 100% of their mean size). On those molecules ωB97M-V (7%) and CCSD(T) (5%) met our marks. The highest step of one atom's removal didn't predict the measured activation energies of eight whole etches of Si and SiO₂, and missed our mark. Three of those, all by halogens or their atoms, had a stage for which no path to a stable product was found, and the other five were off by 0.8 eV on average (about 80%). These checks, and any counts of repeated searches, are from calculations in our DFT code, another code. The quickest 26 of 28 steps that were searched afresh in both codes had the same sort of outcome, though in one a search found only a part of the path. Their r²SCAN+rVV10 barriers and other energies differed by a mean 0.018 eV (under 2%), and by at most 0.05 eV but for two reaction energies (0.13 and 0.28 eV), whose searches probably found different products. The other 2 weren't compared. RPBE has no dispersion term, so can put a state that dispersion binds, as it does a large adsorbed molecule, far too high. The methods' agreement is therefore also counted without it. A value “on a cluster” is a hybrid's on the slab, corrected to the named method on a cluster that is cut from it, and so isn't independent of that hybrid's."], "members": [{"member": "0, (*Ge)(*Si)(*SiH)GeF, bond to *Ge (a back bond)", "note": "Its own record lists a doubt.", "r²SCAN+rVV10": -0.56, "HSE06-D3(BJ)": -0.48, "rev-vdW-DF2": -0.51, "RPBE": -0.21, "ωB97M-V on a cluster": -0.51}, {"member": "0, (*Ge)(*Si)(*SiH)GeF, bond to *Si (a back bond)", "note": "Its own record lists a doubt.", "r²SCAN+rVV10": -0.57, "HSE06-D3(BJ)": -0.49, "rev-vdW-DF2": -0.52, "RPBE": -0.19, "ωB97M-V on a cluster": -0.52}, {"member": "0, (*Ge)(*Si)(*SiH)GeF, bond to *SiH (a dimer bond)", "note": "Its own record lists a doubt.", "r²SCAN+rVV10": -0.57, "HSE06-D3(BJ)": -0.49, "rev-vdW-DF2": -0.52, "RPBE": -0.19, "ωB97M-V on a cluster": -0.5}, {"member": "1, (*Ge)(*Si)GeF₂, bond to *Ge (a back bond)", "note": "Its own record lists a doubt.", "r²SCAN+rVV10": -0.48, "HSE06-D3(BJ)": -0.4, "rev-vdW-DF2": -0.43, "RPBE": -0.14, "ωB97M-V on a cluster": -0.41}, {"member": "1, (*Ge)(*Si)GeF₂, bond to *Si (a back bond)", "note": "Its own record lists a doubt.", "r²SCAN+rVV10": -0.45, "CCSD(T) on a cluster": -0.35, "HSE06-D3(BJ)": -0.37, "rev-vdW-DF2": -0.39, "RPBE": -0.06, "ωB97M-V on a cluster": -0.39}, {"member": "2, (*Si)GeF₃, bond to *Si (a back bond)", "note": "Its own record lists a doubt. Earlier steps left its group in a pit, and the value includes the relief of any strain there.", "r²SCAN+rVV10": -0.46, "CCSD(T) on a cluster": -0.34, "HSE06-D3(BJ)": -0.37, "rev-vdW-DF2": -0.41, "RPBE": -0.14, "ωB97M-V on a cluster": -0.36}], "agreement": {"margin": 0.03, "all methods but RPBE and ωB97M-V on a cluster and CCSD(T) on a cluster": {"on_each_member's_sign": {"agree": 6, "disagree": 0}, "on_each_pair's_order": {"agree": 9, "disagree": 0, "too_close_to_tell": 6}}, "all methods": {"on_each_member's_sign": {"agree": 6, "disagree": 0}, "on_each_pair's_order": {"agree": 9, "disagree": 0, "too_close_to_tell": 6}}, "HSE06-D3(BJ) against r²SCAN+rVV10": {"on_each_member's_sign": {"agree": 6, "disagree": 0}, "on_each_pair's_order": {"agree": 9, "disagree": 0, "too_close_to_tell": 6}, "mean_difference": 0.0817, "mean_absolute_difference_as_percent_of_the_mean_size": 15.9, "mean_absolute_difference_in_changes_between_members_as_percent_of_their_mean_size": 5.0}, "rev-vdW-DF2 against r²SCAN+rVV10": {"on_each_member's_sign": {"agree": 6, "disagree": 0}, "on_each_pair's_order": {"agree": 9, "disagree": 0, "too_close_to_tell": 6}, "mean_difference": 0.0517, "mean_absolute_difference_as_percent_of_the_mean_size": 10.0, "mean_absolute_difference_in_changes_between_members_as_percent_of_their_mean_size": 5.0}, "RPBE against r²SCAN+rVV10": {"on_each_member's_sign": {"agree": 6, "disagree": 0}, "on_each_pair's_order": {"agree": 9, "disagree": 0, "too_close_to_tell": 6}, "mean_difference": 0.36, "mean_absolute_difference_as_percent_of_the_mean_size": 69.9, "mean_absolute_difference_in_changes_between_members_as_percent_of_their_mean_size": 49.5}, "ωB97M-V on a cluster against r²SCAN+rVV10": {"on_each_member's_sign": {"agree": 6, "disagree": 0}, "on_each_pair's_order": {"agree": 9, "disagree": 0, "too_close_to_tell": 6}, "mean_difference": 0.0667, "mean_absolute_difference_as_percent_of_the_mean_size": 12.9, "mean_absolute_difference_in_changes_between_members_as_percent_of_their_mean_size": 31.7}, "CCSD(T) on a cluster against r²SCAN+rVV10": {"on_each_member's_sign": {"agree": 2, "disagree": 0}, "on_each_pair's_order": {"agree": 0, "disagree": 0, "too_close_to_tell": 1}, "mean_difference": 0.11, "mean_absolute_difference_as_percent_of_the_mean_size": 24.2, "mean_absolute_difference_in_changes_between_members_as_percent_of_their_mean_size": null}}}, {"quantity": "the reaction energy, in eV", "methods_and_checks": ["Plane-wave PAW DFT on slabs in VASP 6.6.1, with no zero-point terms. A learned potential proposed the structures, r²SCAN+rVV10 converged them, and any other method is a single point on those. Where 17 saddles from the same search were set against experiments, mostly for small molecules on silicon and metals, r²SCAN+rVV10's energy from the gas was off by 0.38 eV on average (70% of their mean size), and too low in 16. Against seven measured activation energies of eliminations from silanes, halodisilanes and germanes in the gas, r²SCAN+rVV10 with zero-point terms was off by 0.18 eV on average (8%), and missed our mark on the changes between like reactions (0.28 eV off, or about 100% of their mean size). On those molecules ωB97M-V (7%) and CCSD(T) (5%) met our marks. The highest step of one atom's removal didn't predict the measured activation energies of eight whole etches of Si and SiO₂, and missed our mark. Three of those, all by halogens or their atoms, had a stage for which no path to a stable product was found, and the other five were off by 0.8 eV on average (about 80%). These checks, and any counts of repeated searches, are from calculations in our DFT code, another code. The quickest 26 of 28 steps that were searched afresh in both codes had the same sort of outcome, though in one a search found only a part of the path. Their r²SCAN+rVV10 barriers and other energies differed by a mean 0.018 eV (under 2%), and by at most 0.05 eV but for two reaction energies (0.13 and 0.28 eV), whose searches probably found different products. The other 2 weren't compared. RPBE has no dispersion term, so can put a state that dispersion binds, as it does a large adsorbed molecule, far too high. The methods' agreement is therefore also counted without it. A value “on a cluster” is a hybrid's on the slab, corrected to the named method on a cluster that is cut from it, and so isn't independent of that hybrid's."], "members": [{"member": "0, (*Ge)(*Si)(*SiH)GeF, bond to *Ge (a back bond)", "note": "Its own record lists a doubt.", "r²SCAN+rVV10": 0.09, "HSE06-D3(BJ)": 0.31, "rev-vdW-DF2": 0.19, "RPBE": 0.56, "ωB97M-V on a cluster": 0.19}, {"member": "0, (*Ge)(*Si)(*SiH)GeF, bond to *Si (a back bond)", "note": "Its own record lists a doubt.", "r²SCAN+rVV10": -0.15, "HSE06-D3(BJ)": 0.08, "rev-vdW-DF2": -0.09, "RPBE": 0.26, "ωB97M-V on a cluster": -0.08}, {"member": "0, (*Ge)(*Si)(*SiH)GeF, bond to *SiH (a dimer bond)", "note": "Its own record lists a doubt.", "r²SCAN+rVV10": -0.8, "HSE06-D3(BJ)": -0.6, "rev-vdW-DF2": -0.69, "RPBE": -0.27, "ωB97M-V on a cluster": -0.77}, {"member": "1, (*Ge)(*Si)GeF₂, bond to *Ge (a back bond)", "note": "Its own record lists a doubt.", "r²SCAN+rVV10": -0.07, "HSE06-D3(BJ)": 0.13, "rev-vdW-DF2": 0.07, "RPBE": 0.4, "ωB97M-V on a cluster": -0.02}, {"member": "1, (*Ge)(*Si)GeF₂, bond to *Si (a back bond)", "note": "Its own record lists a doubt.", "r²SCAN+rVV10": -0.3, "CCSD(T) on a cluster": -0.19, "HSE06-D3(BJ)": -0.1, "rev-vdW-DF2": -0.21, "RPBE": 0.09, "ωB97M-V on a cluster": -0.28}, {"member": "2, (*Si)GeF₃, bond to *Si (a back bond)", "note": "Its own record lists a doubt. Earlier steps left its group in a pit, and the value includes the relief of any strain there.", "r²SCAN+rVV10": 0.25, "CCSD(T) on a cluster": 0.11, "HSE06-D3(BJ)": 0.32, "rev-vdW-DF2": 0.33, "RPBE": -0.33, "ωB97M-V on a cluster": 0.2}], "agreement": {"margin": 0.03, "all methods but RPBE and ωB97M-V on a cluster and CCSD(T) on a cluster": {"on_each_member's_sign": {"agree": 4, "disagree": 2}, "on_each_pair's_order": {"agree": 14, "disagree": 0, "too_close_to_tell": 1}}, "all methods": {"on_each_member's_sign": {"agree": 2, "disagree": 4}, "on_each_pair's_order": {"agree": 10, "disagree": 5}}, "HSE06-D3(BJ) against r²SCAN+rVV10": {"on_each_member's_sign": {"agree": 4, "disagree": 2}, "on_each_pair's_order": {"agree": 14, "disagree": 0, "too_close_to_tell": 1}, "mean_difference": 0.187, "mean_absolute_difference_as_percent_of_the_mean_size": 67.5, "mean_absolute_difference_in_changes_between_members_as_percent_of_their_mean_size": 13.2}, "rev-vdW-DF2 against r²SCAN+rVV10": {"on_each_member's_sign": {"agree": 5, "disagree": 1}, "on_each_pair's_order": {"agree": 15, "disagree": 0}, "mean_difference": 0.0967, "mean_absolute_difference_as_percent_of_the_mean_size": 34.9, "mean_absolute_difference_in_changes_between_members_as_percent_of_their_mean_size": 7.7}, "RPBE against r²SCAN+rVV10": {"on_each_member's_sign": {"agree": 2, "disagree": 4}, "on_each_pair's_order": {"agree": 10, "disagree": 5}, "mean_difference": 0.282, "mean_absolute_difference_as_percent_of_the_mean_size": 171.7, "mean_absolute_difference_in_changes_between_members_as_percent_of_their_mean_size": 90.0}, "ωB97M-V on a cluster against r²SCAN+rVV10": {"on_each_member's_sign": {"agree": 5, "disagree": 0, "too_close_to_tell": 1}, "on_each_pair's_order": {"agree": 14, "disagree": 0, "too_close_to_tell": 1}, "mean_difference": 0.0367, "mean_absolute_difference_as_percent_of_the_mean_size": 19.3, "mean_absolute_difference_in_changes_between_members_as_percent_of_their_mean_size": 14.2}, "CCSD(T) on a cluster against r²SCAN+rVV10": {"on_each_member's_sign": {"agree": 2, "disagree": 0}, "on_each_pair's_order": {"agree": 1, "disagree": 0}, "mean_difference": -0.015, "mean_absolute_difference_as_percent_of_the_mean_size": 45.5, "mean_absolute_difference_in_changes_between_members_as_percent_of_their_mean_size": 45.5}}}]}